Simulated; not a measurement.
{"material": "I-42m V₃S(101) on Pbcn W₂C(010)", "family": "joints between two conductors", "design": {"substrate": "W2C", "film": "V3S", "fit": 1}, "method": "One abrupt interface between two stoichiometric slabs in vacuum, at 0 K, with the film strained to the substrate. Indices are on the axes of each space group's standard setting. Each crystal was relaxed beforehand in r²SCAN+rVV10 in VASP. The learned potential PET-MAD ranked its faces and endings, and with D3 chose the arrangement, and but for magnetic metals and some other magnets set the film's thinning and inner displacements and each slab's far face, which DFT holds as they are. r²SCAN+rVV10 in our DFT code (PAW, 480 eV, dipole correction) relaxed up to 6 Å on each side of the interface, and the same atoms of each slab alone, for up to three pairs of endings. The values are those of the pair with the highest work of separation less the cost of its two cuts, which is the potential's less what the bare slabs gain in DFT.", "check_against_measurements": {"summary": "The works were compared with published values for 30 pairs. The 6 pairs of solid elements, whose values rest on estimated surface energies, were 0.27 J/m² off (root mean square), but the 24 of a metal on a carbide, nitride or boride, mostly measured as liquid drops and then raised by 28% (the median by which the solid metals' calculated surface energies exceed their liquids' measured surface tensions), were 1.3 J/m² too high on average, and their differences hardly beat predicting none (1.15 against 1.26 J/m²). The work functions of 41 faces, nearly all of elements, were 0.31 eV off, and 0.11 eV too low on average. Works between other compounds, and the distance, are unchecked. About a fifth of the library was added after this comparison: most of its magnets, ordered alloys and semimetals, every crystal of over 24 atoms, and those with Pr, Nd or a noble gas.", "properties": {"work of separation": {"bar": "missed, with an error in a change of 1.18 J/m², against a bar of 0.45 and 1.44 for predicting no change", "least_change_taken_as_resolved": "1.45 J/m²"}, "contact potential": {"bar": "missed, with an error in a change of 0.41 eV, against a bar of 0.30 and 0.82 for predicting no change", "least_change_taken_as_resolved": "0.45 eV"}}}, "warnings": ["Nothing tests how far the two crystals would react in time, or whether this interface could be grown. Other faces, endings or oxygen contents can give very different values."], "substrate": {"formula": "W2C", "space_group": "Pbcn", "lattice_lengths_A": [4.705, 6.063, 5.194], "face": "(010)", "cells_in_the_ending": 1, "outer_planes_before_relaxing": "W₂C, W₂C at 1.6 Å", "on_the_relaxed_bare_face": "each element's outermost atom lies at a depth of 0.0 Å for C and 0.3 Å for W", "bare_work_function_eV": 4.75}, "film": {"formula": "V3S", "space_group": "I-42m", "lattice_lengths_A": [9.382, 9.382, 4.521], "face": "(101)", "cells_in_the_ending": 1, "outer_planes_before_relaxing": "V₂, VS₂ at 0.6 Å, V at 0.9 Å, V₂ at 1.3 Å", "on_the_relaxed_bare_face": "each element's outermost atom lies at a depth of 0.0 Å for V and 0.1 Å for S", "note": "The lattice lengths are the unstrained crystal's, and the bare levels the strained film's.", "bare_work_function_eV": 3.95}, "fit": "1 cell of V₃S(101) on 2 of W₂C(010), with [1-1-1] along [10-1], in 48.9 Å² and 96 atoms; the film is strained by +0.3% and −0.2% in the plane and +0.2% along its normal", "values": {"work_of_separation_J_per_m2": 5.24, "shortest_distance_across_A": 1.96, "contact_potential_eV": -0.8}, "standard_errors": {"work_of_separation_J_per_m2": 0.2, "contact_potential_eV": 0.16, "shortest_distance_across_A": 0.02}, "definitions": {"work_of_separation_J_per_m2": "The energy to part the interface into two relaxed slabs, with the film still strained.", "shortest_distance_across_A": "The shortest distance between an atom of the substrate and one of the film.", "contact_potential_eV": "The film's work function less the substrate's, on the bare faces that join.", "standard_errors": "Rough allowances for tied endings, a field in a slab, charge in r²SCAN's bands or a semimetal's gap on the k-mesh. They aren't statistical, and leave out the method's own error."}, "search": ["the learned potential PET-MAD, with D3's dispersion, relaxed 64 placings of 4 pairs of endings, and has a work of separation of 5.57 J/m² for this one", "W₂C ends, before relaxing and in one cell of its face, in W₂C, W₂C at 1.6 Å", "V₃S ends, before relaxing and in one cell of its face, in V₂, VS₂ at 0.6 Å, V at 0.9 Å, V₂ at 1.3 Å"], "other_endings": ["in the same DFT with W₂C ending in W₂C, W₂C at 1.5 Å, which ranks 0.37 J/m² behind: contact potential −0.48 eV and work of separation 4.84 J/m², with a bare work function of 4.42 eV for W₂C and V–C nearest across (its joined cell's furthest atom, of C, moved 0.72 Å)", "in the same DFT with W₂C ending in W₂C, W₂C at 1.5 Å and V₃S ending in VS, V₃ at 0.8 Å, V at 1.1 Å, VS at 1.6 Å, which ranks 0.52 J/m² behind: contact potential −0.34 eV and work of separation 4.70 J/m², with a bare work function of 4.42 eV for W₂C, a bare work function of 4.08 eV for V₃S and V–C nearest across (its joined cell's furthest atom, of V, moved 0.53 Å; less sure, for a rearranged bare slab)", "another pair of endings ties with the first, in this ranking or in the potential's alone, so its values could have come first"], "bonding": "shortest distance across 1.96 Å (V–C, the film's atom first); contacts within 1.17 times their covalent radii and 0.7 Å of both atoms' shortest: V–C 14.3 per nm² at 1.96–2.36 Å, S–W 8.2 per nm² at 2.40–3.02 Å, V–W 10.2 per nm² at 2.46–2.80 Å", "structure": {"cell_A": [[4.705, 5.194, 0.0], [-4.705, 5.194, 0.0], [0.0, 0.0, 38.4]], "symbols": "C W W W W C C W W W W C C W W W W C C W W W W C C W W W W C C W W W W C C W W W W C C W W W W C S V V V V V V S V V V S S V V V S V V V V V V S V V V S S V V V S V V V V V V S V V V S S V V V", "substrate_atoms": 48, "positions_from_the_learned_potential_A": [[2.35, 3.9, 7.37], [1.37, 2.19, 7.66], [-1.36, 5.59, 7.66], [1.19, 4.77, 9.01], [-1.19, 8.2, 9.01], [-0.0, 1.29, 9.0], [-0.0, 3.89, 10.52], [-1.2, 5.62, 10.53], [1.2, 2.17, 10.53], [-1.14, 8.21, 12.04], [1.14, 4.77, 12.04], [-2.35, 6.49, 12.07], [2.35, 3.9, 13.52], [1.15, 2.17, 13.57], [-1.15, 5.62, 13.54], [1.18, 4.76, 15.04], [-1.19, 8.22, 15.04], [0.02, 1.3, 15.12], [-0.02, 3.89, 16.52], [-1.25, 5.68, 16.54], [1.17, 2.12, 16.75], [-1.28, 8.02, 17.98], [1.11, 4.95, 17.89], [-2.86, 6.55, 18.87], [-2.36, 3.9, 7.37], [1.37, 7.39, 7.66], [3.34, 5.59, 7.66], [-3.51, 4.77, 9.01], [-1.19, 3.01, 9.01], [-0.0, 6.49, 9.0], [-0.0, 9.09, 10.52], [3.5, 5.62, 10.53], [1.2, 7.36, 10.53], [-1.14, 3.02, 12.04], [-3.57, 4.77, 12.04], [2.35, 6.49, 12.07], [-2.36, 3.89, 13.53], [1.14, 7.36, 13.55], [3.57, 5.62, 13.56], [-3.51, 4.77, 15.07], [-1.18, 3.01, 15.05], [0.0, 6.5, 15.08], [-0.03, 9.02, 16.56], [3.56, 5.6, 16.63], [1.24, 7.33, 16.6], [-1.3, 3.3, 18.03], [-3.55, 4.71, 18.03], [2.6, 6.49, 18.2], [2.61, 7.03, 31.03], [3.36, 4.68, 30.49], [0.48, 6.05, 30.12], [0.96, 8.75, 30.1], [-0.89, 3.58, 29.93], [0.36, 1.37, 29.93], [-1.53, 7.55, 29.51], [-2.35, 5.36, 29.58], [1.45, 3.83, 28.81], [2.35, 6.5, 28.7], [-0.48, 9.84, 28.27], [0.37, 7.67, 28.13], [-0.36, 2.5, 28.03], [-0.57, 5.56, 27.92], [-2.39, 3.78, 27.59], [-3.21, 6.4, 27.49], [2.38, 4.95, 26.92], [-1.51, 7.93, 26.7], [0.49, 3.74, 26.29], [0.97, 6.71, 26.08], [-1.01, 1.52, 26.06], [0.44, 9.7, 25.89], [-1.51, 5.45, 25.49], [-2.39, 3.27, 25.24], [1.48, 1.8, 24.75], [2.27, 4.53, 24.63], [-0.58, 7.93, 24.21], [0.33, 5.81, 23.97], [4.33, 5.6, 24.08], [-0.45, 3.61, 23.84], [2.41, 6.93, 23.51], [-3.19, 4.42, 23.33], [2.1, 2.95, 22.9], [-1.59, 5.96, 22.56], [0.27, 1.65, 22.24], [0.99, 4.82, 21.88], [3.7, 4.48, 22.09], [0.6, 7.41, 21.98], [-1.53, 3.54, 21.31], [2.74, 6.46, 21.25], [-3.38, 4.93, 20.59], [2.08, 2.44, 20.6], [-1.0, 5.84, 19.65], [0.37, 3.84, 19.88], [-0.44, 8.34, 20.25], [-0.19, 1.57, 19.4], [3.02, 4.89, 19.56], [1.38, 7.28, 19.49]], "relaxed_positions_A": [[2.35, 3.9, 7.37], [1.37, 2.19, 7.66], [-1.36, 5.59, 7.66], [1.19, 4.77, 9.01], [-1.19, 8.2, 9.01], [-0.0, 1.29, 9.0], [-0.0, 3.89, 10.52], [-1.2, 5.62, 10.53], [1.2, 2.17, 10.53], [-1.14, 8.21, 12.04], [1.14, 4.77, 12.04], [-2.35, 6.49, 12.07], [2.35, 3.89, 13.51], [1.17, 2.17, 13.58], [-1.17, 5.61, 13.56], [1.18, 4.76, 15.04], [-1.2, 8.22, 15.06], [0.02, 1.29, 15.13], [-0.01, 3.9, 16.52], [-1.25, 5.68, 16.54], [1.16, 2.14, 16.75], [-1.3, 8.02, 18.0], [1.11, 4.93, 17.92], [-2.86, 6.57, 18.9], [-2.36, 3.9, 7.37], [1.37, 7.39, 7.66], [3.34, 5.59, 7.66], [-3.51, 4.77, 9.01], [-1.19, 3.01, 9.01], [-0.0, 6.49, 9.0], [-0.0, 9.09, 10.52], [3.5, 5.62, 10.53], [1.2, 7.36, 10.53], [-1.14, 3.02, 12.04], [-3.57, 4.77, 12.04], [2.35, 6.49, 12.07], [-2.36, 3.89, 13.52], [1.16, 7.36, 13.57], [3.54, 5.62, 13.59], [-3.51, 4.77, 15.07], [-1.17, 3.01, 15.04], [0.0, 6.5, 15.09], [-0.02, 9.02, 16.57], [3.56, 5.59, 16.63], [1.24, 7.34, 16.59], [-1.32, 3.3, 17.99], [-3.56, 4.71, 18.06], [2.59, 6.48, 18.2], [2.59, 7.02, 31.06], [3.34, 4.67, 30.52], [0.46, 6.05, 30.15], [0.94, 8.74, 30.13], [-0.91, 3.57, 29.96], [0.34, 1.36, 29.95], [-1.55, 7.55, 29.54], [-2.37, 5.35, 29.6], [1.43, 3.82, 28.83], [2.33, 6.49, 28.73], [-0.5, 9.83, 28.3], [0.35, 7.66, 28.16], [-0.38, 2.5, 28.05], [-0.59, 5.56, 27.95], [-2.41, 3.77, 27.62], [-3.23, 6.39, 27.51], [2.36, 4.94, 26.94], [-1.53, 7.93, 26.72], [0.47, 3.73, 26.31], [0.96, 6.7, 26.11], [-1.03, 1.52, 26.08], [0.43, 9.7, 25.92], [-1.53, 5.44, 25.52], [-2.41, 3.26, 25.26], [1.46, 1.79, 24.78], [2.27, 4.52, 24.63], [-0.55, 7.89, 24.24], [0.32, 5.76, 24.0], [4.33, 5.62, 24.11], [-0.49, 3.59, 23.87], [2.36, 6.9, 23.53], [-3.2, 4.41, 23.35], [2.16, 2.91, 22.91], [-1.59, 5.94, 22.58], [0.26, 1.69, 22.28], [1.0, 4.77, 21.93], [3.68, 4.55, 22.12], [0.51, 7.42, 21.96], [-1.55, 3.56, 21.3], [2.69, 6.49, 21.27], [-3.39, 5.04, 20.62], [2.15, 2.49, 20.6], [-1.03, 5.79, 19.66], [0.37, 3.84, 19.92], [-0.38, 8.46, 20.22], [-0.2, 1.61, 19.39], [3.03, 4.96, 19.59], [1.37, 7.29, 19.5]], "largest_force_eV_per_A": 0.069}, "run_times": ["structure search with the learned potential PET-MAD and D3 (96 atoms): 209 s on 16 vCPUs (Intel Xeon).", "r²SCAN+rVV10 relaxation of a slab in our DFT code, 7 runs (48 to 96 atoms): 36 to 362 s each on 16 vCPUs (AMD EPYC, Intel Xeon).", "r²SCAN+rVV10 single point of a slab in our DFT code, 7 runs (48 to 96 atoms): 34 to 330 s each on 16 vCPUs (AMD EPYC)."]}